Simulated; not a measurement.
{"formula": "Mo2Rh2Pt", "space_group": "C2/c", "property": "electric field gradients and quadrupole couplings", "method": {"name": "r²SCAN", "program": "dft", "known_error": "These runs use's own PAW data, which differ from the ground state's."}, "notes": ["The gradients are for atoms at rest. Vzz is the tensor's principal value of largest size. A coupling is the size of eQVzz/h, for the isotope's tabulated quadrupole moment Q (Stone, IAEA, INDC(NDS)-0833, 2021).", "Spin–orbit coupling is left out, which can move the gradients at and beside Pt. In our tests it moved some heavy elements' by next to nothing, and Bi's in Bi₂Se₃ by over half.", "We haven't compared a gradient at Pt with measurement, so the known error doesn't cover it."], "caution": "Some of these results are doubtful; see the notes after them.", "values": {"sites": {"Mo": {"Vzz_1e21_V_per_m2": -2.18, "asymmetry": 0.93, "isotope": "95Mo", "quadrupole_coupling_size_MHz": 1.16, "highest_NQR_line_MHz": 0.31}, "Rh": {"Vzz_1e21_V_per_m2": -2.03, "asymmetry": 0.74}, "Pt": {"Vzz_1e21_V_per_m2": 5.1, "asymmetry": 0.8, "Vzz_axis": "towards a neighbouring Rh"}}}, "structure": {"cell": {"a": 9.242, "b": 4.792, "c": 7.107, "beta": 111.52}, "sites": [["Mo", "8f", 0.106, 0.1595, 0.4653], ["Rh", "8f", 0.1958, 0.327, 0.1495], ["Pt", "4e", 0, 0.6658, 0.25]], "relaxed_in": "r²SCAN", "starting_structure": "a calculated one from the Alexandria database"}, "ground_state": {"method": "r²SCAN", "program": "dft", "energy_above_hull_meV_per_atom": 80, "magnetic_order": "none"}, "notes_on_the_results": {"notes": ["By Löwdin's projections in the DFT code, Pt's d orbitals hold 8.80 electrons, and dxy + dx²−y² − (dxz + dyz)/2 − dz² is 0.00, with z along the axis of Vzz. These counts move charge from anions to cations, so they compare only between sites with like neighbours, and to about 0.03 electron. A positive imbalance makes Vzz more positive, but uneven p orbitals, which aren't counted, often outweigh it.", "The gradient at Pt is what is left of large parts that cancel.", "At Mo and Rh, a coarser mesh of k-points may change the gradient by up to a quarter, or by 0.04 × 10²¹ V/m² where it is small.", "Where the asymmetry is near 1, Vzz's sign and axis say little."]}, "run_times": {"this_property": ["r²SCAN single point with electric field gradients (10 atoms, 2,800 k-points): 58 s on 16 vCPUs (Intel Xeon).", "r²SCAN single point with electric field gradients on a coarser k-mesh as a check (10 atoms, 1,470 k-points): 27 s on 16 vCPUs (Intel Xeon).", "r²SCAN single point (10 atoms, 756 k-points): 17 s on 16 vCPUs (AMD EPYC).", "Together these used 27 vCPU-minutes."]}}